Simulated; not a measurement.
{"formula": "Ta3N5", "space_group": "Cmcm", "property": "relaxed structure and ground state", "method": {"name": "PBE+D3", "program": "dft", "in_general": "The crystal is relaxed with density functional theory in a plane-wave PAW code, using PBE+D3, with spin. That is PBE, a GGA functional, with the D3(BJ) correction for dispersion forces. DFT starts from a learned potential's guess (PET-MAD or PET-OMat) where that lies near the starting structure, and from the starting structure too where the guess goes far. A few collinear magnetic orders are tried wherever a moment survives, and the relaxation keeps the starting symmetry unless such an order lowers it. All this is at 0 K, for perfectly ordered crystals, without zero-point energy, spin–orbit coupling or a Hubbard U."}, "values": {"volume_Å3_per_atom": 12.79, "density_g_per_cm3": 9.95, "formation_energy_eV_per_atom": -1.074, "band_gap_eV": 1.24, "least_direct_gap_eV": 1.49, "magnetic_order": "none"}, "structure": {"cell": {"a": 3.885, "b": 10.25, "c": 10.276}, "sites": [["Ta", "4c", 0, 0.1981, 0.25], ["Ta", "8f", 0, 0.1334, 0.5596], ["N", "4c", 0, 0.7636, 0.25], ["N", "8f", 0, 0.047, 0.1199], ["N", "8f", 0, 0.3091, 0.0735]], "relaxed_in": "PBE+D3", "starting_structure": "a measured one from the Crystallography Open Database", "before_relaxation": {"space_group": "Cmcm", "cell": {"a": 3.886, "b": 10.212, "c": 10.262}, "sites": [["Ta", "4c", 0, 0.1971, 0.25], ["Ta", "8f", 0, 0.1346, 0.5591], ["N", "4c", 0, 0.7632, 0.25], ["N", "8f", 0, 0.047, 0.1195], ["N", "8f", 0, 0.3086, 0.0738]]}}, "measured": ["Measured at 16 K: a = 3.886 Å, b = 10.212 Å and c = 10.262 Å (Acta Crystallographica C 47, 2291, 1991; COD 1005006). The relaxed volume is 0.5% larger. In the measured cell, the relaxed fractional coordinates put every atom within 0.02 Å of its measured place."], "notes_on_the_results": {"notes": ["Relaxed Ta₃N₅: space group Cmcm, 16 atoms in the primitive cell, 12.79 Å³ per atom, 9.95 g/cm³", "Neighbours: Ta1 has 6 N (2 at 2.05, 2 at 2.06 and 2 at 2.14 Å) and 6 Ta at 3.25 Å. Ta2 has 6 N at 1.95 to 2.26 Å and 6 Ta (1 at 3.00, 3 at 3.25 and 2 at 3.31 Å). N1 has 4 Ta (2 at 2.06 and 2 at 2.22 Å). N2 has 3 Ta (1 at 1.95 and 2 at 2.05 Å). N3 has 4 Ta (2 at 2.03, 1 at 2.14 and 1 at 2.26 Å).", "Formation energy: −1.074 eV per atom, from bcc Ta (space group Im-3m) and N₂ molecules.", "Magnetism: no moments survive from a start with parallel spins.", "Band gap (PBE+D3): 1.24 eV, indirect, from a point near k = (0.28, 0, 0) to the zone-boundary point k = (0, 1, 0). The least direct gap is 1.49 eV, at a point near k = (0, 0.5, 0). Here k is in the reciprocal axes of the conventional cell."]}, "run_times": {"this_calculation": ["PBE+D3 single point, 2 runs (16 atoms): 11 s (48 k-points, spin-polarised) and 12 s (180 k-points) on 4 vCPUs.", "PBE+D3 relaxation (16 atoms, 48 k-points, 6 steps): 10 s on 4 vCPUs (AMD EPYC).", "PBE+D3 single point with band energies, 3 runs (16 atoms, 48 k-points): from 7 s (bands at 24 k-points) to 14 s (bands at 82 k-points) on 4 vCPUs, summing to 28 s.", "s-dftd3, D3 dispersion energies at several volumes (16 atoms): 1 s on 4 vCPUs (AMD EPYC).", "Together these used 4.1 vCPU-minutes."]}}